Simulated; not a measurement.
{"formula": "SrNb6O16", "space_group": "Amm2", "property": "refractive index and optical absorption", "method": {"name": "r²SCAN by independent particles, moved to HSE06's gap, without excitons, local fields, phonons or spin–orbit coupling", "program": "dft", "known_error": "In our tests on 54 crystals with direct gaps over 1.2 eV, it missed the refractive index measured below the gap by 3% on average, while Abbe numbers were about a quarter too high, and absorption near the edge was often only half the measured."}, "notes": ["The onsets share the error of HSE06's gap. In our tests on 25 oxides of early transition metals to which it gave 2 to 4 eV, HSE06 missed the measured gap, mostly an edge of absorption, by 0.4 eV on average, and was usually too wide.", "Coordinates of k are in the reciprocal axes of the conventional cell.", "The remaining notes are on the crystal's structure and ground state.", "The gap in r²SCAN is typically 20 to 30% too narrow, by our tests."], "caution": "Some of these results are doubtful; see the notes after them.", "values": {"refractive_index_at_long_wavelengths": 2.29, "electronic_permittivity": 5.22, "refractive_index_at_589_nm": 2.38, "refractive_index_at_589_nm_by_polarisation": {"along a": 2.58, "along b": 2.24, "along c": 2.32}, "birefringence_at_long_wavelengths": 0.277, "birefringence_at_589_nm": 0.338, "abbe_number": 18, "onset_of_direct_absorption_at_1_per_μm_eV": 3.89, "onset_above_band_gap_eV": 0.76, "onset_of_direct_absorption_at_10_per_μm_eV": 4.12, "direct_absorption_at_589_nm_per_μm": 0, "efficiency_of_an_ideal_solar_cell_0.5_μm_thick_by_direct_absorption_percent": 0.1}, "structure": {"cell": {"a": 3.862, "b": 10.361, "c": 14.839}, "sites": [["Sr", "2a", 0, 0, -0.0005], ["Nb", "2b", 0.5, 0, 0.1914], ["Nb", "2b", 0.5, 0, 0.4051], ["Nb", "4e", 0.5, 0.1817, 0.8368], ["Nb", "4e", 0.5, 0.1868, 0.5837], ["O", "2a", 0, 0, 0.1747], ["O", "2a", 0, 0, 0.396], ["O", "2b", 0.5, 0, 0.5417], ["O", "2b", 0.5, 0, 0.8864], ["O", "4d", 0, 0.1716, 0.86], ["O", "4d", 0, 0.186, 0.5861], ["O", "4e", 0.5, 0.1242, 0.2879], ["O", "4e", 0.5, 0.1277, 0.0844], ["O", "4e", 0.5, 0.1483, 0.7145], ["O", "4e", 0.5, 0.1926, 0.4451]], "relaxed_in": "r²SCAN", "starting_structure": "a calculated one from the Materials Project"}, "ground_state": {"method": "r²SCAN", "program": "dft", "energy_above_hull_meV_per_atom": 19, "magnetic_order": "none"}, "notes_on_the_results": {"notes": ["Every transition is moved up by 0.92 eV, which makes the least direct gap 3.79 eV, as in HSE06. The band gap in HSE06 is 3.13 eV, and without phonons nothing is absorbed between the two.", "The transition across r²SCAN's least direct gap, at the zone-boundary point k = (0, 0, 1), is forbidden or nearly so: its Kane energy 2|p|²/m is under 0.01 eV. The first transition at that point whose mean Kane energy is 1 eV or more lies 0.20 eV higher.", "Some polarisation reaches 1 per μm at 3.86 eV, and at 4.01 eV all of them do, a spread of 0.15 eV. By axis, it is first reached at 3.86 eV along a, 3.98 eV along b and 4.01 eV along c.", "Up to 11 eV, the mean ε₂, smoothed, has peaks of 8.2 at 6.2 eV and 4.6 at 9.8 eV.", "Sunlight (AM1.5G) offers 1.2 mA/cm² above the band gap of 3.13 eV, of which a film 500 nm thick on a mirror, with no reflection at its front, absorbs 0.0. With only the radiative loss of a perfect absorber with that gap, a film's efficiency would be 0.1%. That counts only direct absorption. With so indirect a gap a real film also absorbs with a phonon's help, as silicon does, and could be far more efficient."]}, "run_times": {"this_property": ["HSE06 single point with band energies (23 atoms, 54 k-points, bands at 4 k-points): 98 s on 16 vCPUs (AMD EPYC).", "r²SCAN single point with independent-particle optics, 2 runs (23 atoms, 63 k-points): 30 s (1 k-point for the optics, 71 empty bands) and 8.4 min (101 empty bands) on 4 vCPUs (AMD EPYC).", "Together these used 62 vCPU-minutes."]}}